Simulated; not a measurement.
{"formula": "Ca3Ga3SbSi2O14", "space_group": "P321", "property": "Seebeck coefficient against doping and temperature", "of": {"carriers": "electrons"}, "method": {"name": "Boltzmann equation at a constant relaxation time, on r²SCAN's bands with spin–orbit coupling", "program": "The DFT code and BoltzTraP2 26.3.1"}, "notes": ["BoltzTraP2 interpolated the bands from 42 k-points that symmetry leaves distinct, and misses further points near the edges by about 3 meV.", "Each mass is that of one parabolic band with as many electrons and the same conductivity or Seebeck coefficient.", "The values without an axis are for grains of all orientations side by side.", "While one sign of carrier conducts, the coefficient depends on how the relaxation time changes with energy, and not on its length. The second set of values has scattering in proportion to the density of states, which in doped crystals missed measurements by more, nearly always falling short, and sometimes had the wrong sign.", "The highest power factor is sought among the dopings of 10¹⁷ to 10²¹ per cm³ that give the coefficient the carriers' own sign, and leave the Fermi level within 0.5 eV of the gap.", "Doping only moves the Fermi level in the static crystal's bands, which is crude at 10²¹ per cm³. Phonon drag and polarons are left out, and whether the crystal can be so doped or so heated isn't calculated.", "The remaining notes are on the crystal's structure and ground state.", "The gap in r²SCAN is typically 20 to 30% too narrow, by our tests."], "caution": "Some of these results are doubtful; see the notes after them.", "structure": {"cell": {"a": 8.099, "c": 4.994}, "sites": [["Ca", "3e", 0.4265, 0, 0], ["Ga", "3f", 0.7467, 0, 0.5], ["Sb", "1a", 0, 0, 0], ["Si", "2d", "1/3", "2/3", 0.4512], ["O", "2d", "1/3", "2/3", 0.7712], ["O", "6g", 0.0857, 0.2256, 0.7661], ["O", "6g", 0.156, 0.68, 0.3128]], "relaxed_in": "r²SCAN", "starting_structure": "a calculated one from the Materials Cloud three-dimensional crystals database, as copied in the data set Massive Atomic Diversity"}, "values": {"net_doping_per_cm3": [1e+18, 1e+19, 1e+20, 1e+21], "seebeck_coefficient_microvolt_per_K": {"300 K": [-394, -204, -64, null], "600 K": [-485, -289, -118, null], "900 K": [-538, -342, -159, null]}, "seebeck_coefficient_with_scattering_by_density_of_states_microvolt_per_K": {"300 K": [-343, -160, -38, null], "600 K": [-433, -240, -78, null], "900 K": [-484, -288, -111, null]}, "seebeck_coefficient_by_axis_microvolt_per_K": {"a": {"300 K": [-393, -204, -64, null], "600 K": [-484, -289, -117, null], "900 K": [-537, -340, -157, null]}, "c": {"300 K": [-394, -205, -65, null], "600 K": [-486, -291, -120, null], "900 K": [-541, -345, -163, null]}}, "conductivity_over_relaxation_time_1e18_per_ohm_m_s": {"300 K": [0.059, 0.59, 5.5, null], "600 K": [0.057, 0.56, 5.3, null], "900 K": [0.054, 0.54, 5.1, null]}, "conductivity_over_relaxation_time_by_axis_1e18_per_ohm_m_s": {"a": {"300 K": [0.059, 0.58, 5.4, null], "600 K": [0.056, 0.56, 5.2, null], "900 K": [0.053, 0.53, 5.0, null]}, "c": {"300 K": [0.06, 0.6, 5.6, null], "600 K": [0.058, 0.58, 5.5, null], "900 K": [0.056, 0.55, 5.3, null]}}, "fermi_level_above_the_conduction_band_bottom_eV": {"300 K": [-0.05, 0.02, 0.16, null], "600 K": [-0.16, -0.04, 0.15, null], "900 K": [-0.29, -0.11, 0.12, null]}, "conductivity_mass_in_electron_masses": {"300 K": [0.47, 0.48, 0.51, null], "600 K": [0.5, 0.5, 0.53, null], "900 K": [0.52, 0.53, 0.55, null]}, "seebeck_mass_in_electron_masses": {"300 K": [0.46, 0.46, 0.47, null], "600 K": [0.47, 0.47, 0.48, null], "900 K": [0.47, 0.47, 0.48, null]}, "highest_power_factor_over_relaxation_time_1e10_W_per_m_K2_s": {"300 K": 2.8, "600 K": 7.5, "900 K": 13}, "doping_at_that_power_factor_per_cm3": {"300 K": 3e+19, "600 K": 8e+19, "900 K": 1e+20}, "seebeck_coefficient_at_that_power_factor_microvolt_per_K": {"300 K": -130, "600 K": -135, "900 K": -144}, "gap_of_these_bands_eV": 4.42}, "ground_state": {"method": "r²SCAN", "program": "dft", "energy_above_hull_meV_per_atom": 0, "magnetic_order": "none"}, "notes_on_the_results": {"notes": ["The bands have a gap of 4.42 eV, against a gap of 4.42 eV without spin–orbit coupling.", "Within 0.3 eV of their bottom, the conduction bands have minima at Γ (one valley).", "A null Seebeck coefficient at one doping is where the Fermi level would lie over 0.5 eV beyond the gap, which wasn't calculated."], "on_the_method": {"known_error": "In our only tests with gaps over 1 eV in r²SCAN, on three oxides and TiCoSb, whose gaps reach 2.2 eV, it fell short of all 14 measured coefficients, typically by a third."}}, "run_times": {"this_property": ["r²SCAN+SOC single point with band energies, 3 runs (23 atoms, 36 k-points): from 24 s (bands at 3 k-points) to 93 s (bands at 52 k-points) on 16 vCPUs (AMD EPYC), summing to 2.8 min.", "BoltzTraP2, band interpolation and Boltzmann transport (23 atoms, 34 bands, 42 irreducible k-points): 12 s on 4 vCPUs (AMD EPYC).", "BoltzTraP2, band interpolation and search for valleys (23 atoms, 34 bands, 42 irreducible k-points): 3 s on 4 vCPUs (AMD EPYC).", "Together these used 46 vCPU-minutes."]}}